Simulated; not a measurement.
{"series": "Atoms on a site of N, beside another of the same, in monolayer h-BN", "what_changes": "what is put in", "about": "These values are gathered from the members' own records, and the series may have further members that aren't given here. A pair of members is compared in the methods that have both. The methods disagree on it if two put it in opposite orders, each by more than any stated margin, and it's otherwise too close to tell if one is within that margin. Signs are counted likewise. A percentage is null where the mean size is within the margin. Agreement between methods doesn't show that they're right.", "quantities": [{"quantity": "the neutral defect's formation energy, with every element from its own phase, in eV", "methods_and_checks": ["Plane-wave DFT, of single defects or pairs in free-standing monolayers, in cells of 72 to 252 sites at Γ, with no spin–orbit coupling. Each charge's lowest shape and spin was searched for, and charged cells are corrected to a lone defect. HSE06, r²SCAN+rVV10 and rev-vdW-DF2 are relaxed on their own lattices. The screened hybrid, whose exact exchange follows the sheet's screening, is a single point on HSE06's structure. X_Y is X on a site of Y, v a vacancy, ad an adatom and i an interstitial. The levels missed their lab check, by about 15% of the gap against 12 that were measured on substrates, and ordered those no better than chance. HSE06's type of doping was right in 24 of 26 cases. No formation energy was checked against a measurement."], "members": [{"member": "C_N–C_N", "note": "The defect bends or strains the whole cell, so its energies depend on the cell's size, and a substrate would change them.", "HSE06": 8.76, "r²SCAN+rVV10": 8.89, "rev-vdW-DF2": 8.57}, {"member": "O_N–O_N", "note": "The defect bends or strains the whole cell, so its energies depend on the cell's size, and a substrate would change them.", "HSE06": 0.88, "r²SCAN+rVV10": 0.83, "rev-vdW-DF2": 0.65}, {"member": "F_N–F_N", "note": "The defect bends or strains the whole cell, so its energies depend on the cell's size, and a substrate would change them.", "HSE06": 3.86, "r²SCAN+rVV10": 3.75, "rev-vdW-DF2": 3.64}, {"member": "P_N–P_N", "note": "The defect bends or strains the whole cell, so its energies depend on the cell's size, and a substrate would change them.", "HSE06": 7.73, "r²SCAN+rVV10": 8.02, "rev-vdW-DF2": 7.77}, {"member": "S_N–S_N", "note": "The defect bends or strains the whole cell, so its energies depend on the cell's size, and a substrate would change them.", "HSE06": 7.47, "r²SCAN+rVV10": 7.7, "rev-vdW-DF2": 7.43}, {"member": "Cl_N–Cl_N", "HSE06": 7.94, "r²SCAN+rVV10": 7.7, "rev-vdW-DF2": 7.46}, {"member": "Se_N–Se_N", "note": "The defect bends or strains the whole cell, so its energies depend on the cell's size, and a substrate would change them.", "HSE06": 8.73, "r²SCAN+rVV10": 9.05, "rev-vdW-DF2": 8.83}], "agreement": {"margin": 0.1, "all methods": {"on_each_member's_sign": {"agree": 7, "disagree": 0}, "on_each_pair's_order": {"agree": 18, "disagree": 1, "too_close_to_tell": 2}}, "r²SCAN+rVV10 against HSE06": {"on_each_member's_sign": {"agree": 7, "disagree": 0}, "on_each_pair's_order": {"agree": 18, "disagree": 1, "too_close_to_tell": 2}, "mean_difference": 0.0814, "mean_absolute_difference_as_percent_of_the_mean_size": 3.0, "mean_absolute_difference_in_changes_between_members_as_percent_of_their_mean_size": 8.2}, "rev-vdW-DF2 against HSE06": {"on_each_member's_sign": {"agree": 7, "disagree": 0}, "on_each_pair's_order": {"agree": 18, "disagree": 1, "too_close_to_tell": 2}, "mean_difference": -0.146, "mean_absolute_difference_as_percent_of_the_mean_size": 2.9, "mean_absolute_difference_in_changes_between_members_as_percent_of_their_mean_size": 7.3}}}, {"quantity": "the (+1/0) level, in eV above the middle of each method's own gap", "methods_and_checks": ["Plane-wave DFT, of single defects or pairs in free-standing monolayers, in cells of 72 to 252 sites at Γ, with no spin–orbit coupling. Each charge's lowest shape and spin was searched for, and charged cells are corrected to a lone defect. HSE06, r²SCAN+rVV10 and rev-vdW-DF2 are relaxed on their own lattices. The screened hybrid, whose exact exchange follows the sheet's screening, is a single point on HSE06's structure. X_Y is X on a site of Y, v a vacancy, ad an adatom and i an interstitial. The levels missed their lab check, by about 15% of the gap against 12 that were measured on substrates, and ordered those no better than chance. HSE06's type of doping was right in 24 of 26 cases. No formation energy was checked against a measurement."], "members": [{"member": "C_N–C_N", "note": "HSE06's gap is 5.67 eV.", "HSE06": -3.26, "screened hybrid": -3.4, "r²SCAN+rVV10": -3.22, "rev-vdW-DF2": -2.67}, {"member": "O_N–O_N", "note": "HSE06's gap is 5.67 eV.", "HSE06": -0.47, "screened hybrid": -0.1, "r²SCAN+rVV10": -0.64, "rev-vdW-DF2": -0.64}, {"member": "F_N–F_N", "note": "HSE06's gap is 5.67 eV.", "HSE06": -1.31, "screened hybrid": -0.92, "r²SCAN+rVV10": -1.47, "rev-vdW-DF2": -1.43}, {"member": "P_N–P_N", "note": "HSE06's gap is 5.67 eV.", "HSE06": -3.09, "screened hybrid": -2.95, "r²SCAN+rVV10": -3.17, "rev-vdW-DF2": -2.77}, {"member": "S_N–S_N", "note": "HSE06's gap is 5.67 eV.", "HSE06": -1.43, "screened hybrid": -1.13, "r²SCAN+rVV10": -1.64, "rev-vdW-DF2": -1.57}, {"member": "Cl_N–Cl_N", "note": "HSE06's gap is 5.67 eV.", "HSE06": -2.92, "screened hybrid": -2.68, "r²SCAN+rVV10": -3.09, "rev-vdW-DF2": -2.92}, {"member": "Se_N–Se_N", "note": "HSE06's gap is 5.67 eV.", "HSE06": -1.76, "screened hybrid": -1.5, "r²SCAN+rVV10": -1.97, "rev-vdW-DF2": -1.85}], "agreement": {"margin": 0.1, "all methods": {"on_each_member's_sign": {"agree": 6, "disagree": 0, "too_close_to_tell": 1}, "on_each_pair's_order": {"agree": 18, "disagree": 2, "too_close_to_tell": 1}}, "screened hybrid against HSE06": {"on_each_member's_sign": {"agree": 6, "disagree": 0, "too_close_to_tell": 1}, "on_each_pair's_order": {"agree": 21, "disagree": 0}, "mean_difference": 0.223, "mean_absolute_difference_as_percent_of_the_mean_size": 12.9, "mean_absolute_difference_in_changes_between_members_as_percent_of_their_mean_size": 15.7}, "r²SCAN+rVV10 against HSE06": {"on_each_member's_sign": {"agree": 7, "disagree": 0}, "on_each_pair's_order": {"agree": 19, "disagree": 0, "too_close_to_tell": 2}, "mean_difference": -0.137, "mean_absolute_difference_as_percent_of_the_mean_size": 7.3, "mean_absolute_difference_in_changes_between_members_as_percent_of_their_mean_size": 7.6}, "rev-vdW-DF2 against HSE06": {"on_each_member's_sign": {"agree": 7, "disagree": 0}, "on_each_pair's_order": {"agree": 18, "disagree": 2, "too_close_to_tell": 1}, "mean_difference": 0.0557, "mean_absolute_difference_as_percent_of_the_mean_size": 10.0, "mean_absolute_difference_in_changes_between_members_as_percent_of_their_mean_size": 24.7}}}, {"quantity": "the (0/-1) level, in eV above the middle of each method's own gap", "methods_and_checks": ["Plane-wave DFT, of single defects or pairs in free-standing monolayers, in cells of 72 to 252 sites at Γ, with no spin–orbit coupling. Each charge's lowest shape and spin was searched for, and charged cells are corrected to a lone defect. HSE06, r²SCAN+rVV10 and rev-vdW-DF2 are relaxed on their own lattices. The screened hybrid, whose exact exchange follows the sheet's screening, is a single point on HSE06's structure. X_Y is X on a site of Y, v a vacancy, ad an adatom and i an interstitial. The levels missed their lab check, by about 15% of the gap against 12 that were measured on substrates, and ordered those no better than chance. HSE06's type of doping was right in 24 of 26 cases. No formation energy was checked against a measurement."], "members": [{"member": "C_N–C_N", "note": "HSE06's gap is 5.67 eV.", "HSE06": 0.04, "screened hybrid": 0.31, "r²SCAN+rVV10": -0.26, "rev-vdW-DF2": -0.11}, {"member": "O_N–O_N", "note": "HSE06's gap is 5.67 eV.", "HSE06": 2.7, "screened hybrid": 2.95, "r²SCAN+rVV10": 2.3, "rev-vdW-DF2": 2.38}, {"member": "F_N–F_N", "note": "HSE06's gap is 5.67 eV.", "HSE06": 2.31, "screened hybrid": 2.5, "r²SCAN+rVV10": 1.91, "rev-vdW-DF2": 2.08}, {"member": "P_N–P_N", "note": "HSE06's gap is 5.67 eV.", "HSE06": 3.17, "screened hybrid": 3.34, "r²SCAN+rVV10": 2.75}, {"member": "S_N–S_N", "note": "HSE06's gap is 5.67 eV.", "HSE06": 2.75, "screened hybrid": 2.98, "r²SCAN+rVV10": 2.35, "rev-vdW-DF2": 2.41}, {"member": "Cl_N–Cl_N", "note": "HSE06's gap is 5.67 eV. At the charge -1 the same atoms were 0.9 eV lower as another defect, in r²SCAN+rVV10's rough search, though against the neutral state the counted one then gained most of that in the main cell.", "HSE06": 1.85, "screened hybrid": 2.04, "r²SCAN+rVV10": 1.45, "rev-vdW-DF2": 1.63}, {"member": "Se_N–Se_N", "note": "HSE06's gap is 5.67 eV.", "HSE06": 2.58, "screened hybrid": 2.8, "r²SCAN+rVV10": 2.17, "rev-vdW-DF2": 2.27}], "agreement": {"margin": 0.1, "all methods": {"on_each_member's_sign": {"agree": 6, "disagree": 1}, "on_each_pair's_order": {"agree": 20, "disagree": 0, "too_close_to_tell": 1}}, "screened hybrid against HSE06": {"on_each_member's_sign": {"agree": 6, "disagree": 0, "too_close_to_tell": 1}, "on_each_pair's_order": {"agree": 20, "disagree": 0, "too_close_to_tell": 1}, "mean_difference": 0.217, "mean_absolute_difference_as_percent_of_the_mean_size": 9.9, "mean_absolute_difference_in_changes_between_members_as_percent_of_their_mean_size": 4.0}, "r²SCAN+rVV10 against HSE06": {"on_each_member's_sign": {"agree": 6, "disagree": 0, "too_close_to_tell": 1}, "on_each_pair's_order": {"agree": 20, "disagree": 0, "too_close_to_tell": 1}, "mean_difference": -0.39, "mean_absolute_difference_as_percent_of_the_mean_size": 17.7, "mean_absolute_difference_in_changes_between_members_as_percent_of_their_mean_size": 3.3}, "rev-vdW-DF2 against HSE06": {"on_each_member's_sign": {"agree": 5, "disagree": 0, "too_close_to_tell": 1}, "on_each_pair's_order": {"agree": 14, "disagree": 0, "too_close_to_tell": 1}, "mean_difference": -0.262, "mean_absolute_difference_as_percent_of_the_mean_size": 12.8, "mean_absolute_difference_in_changes_between_members_as_percent_of_their_mean_size": 8.1}}}]}